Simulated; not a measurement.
{"formula": "Rb2TeI6", "space_group": "Fm-3m", "property": "the band gap in LAK, TASK, mTASK or HLE17, semilocal stand-ins for a hybrid", "method": {"name": "a meta-GGA made for gaps, starting from the crystal as relaxed in r²SCAN+rVV10", "program": "VASP 6.6.1", "settings": {"functional": "LAK"}, "run_in": "LAK", "in_general": "Each meta-GGA is self-consistent on the ground state's structure and magnetic order, without spin–orbit coupling. Against measured gaps, our mean signed errors for s–p semiconductors and for insulators over 4.5 eV were: TASK +0.1 and −0.5 eV, mTASK +0.4 and +0.5, LAK −0.2 and −2.4, HLE17 −0.3 and −1.7, and r²SCAN −0.6 and −2.5. All were low for oxides with empty d shells, and TASK averaged −0.7 in oxides and fluorides. VASP gives the levels, and our own scripts find the band edges. Any check in GPAW calls Libxc through a wrapper of our own for LAK and HLE17, and makes some of its PAW files afresh."}, "values": {"band_gap_in_LAK_in_eV": 1.37, "excess_of_the_least_direct_gap_over_the_band_gap_in_LAK_in_eV": 0.38}, "structure": {"cell": {"a": 11.579}, "sites": [["Rb", "8c", 0.25, 0.25, 0.25], ["Te", "4a", 0, 0, 0], ["I", "24e", 0.2535, 0, 0]], "relaxed_in": "r²SCAN+rVV10", "starting_structure": "a calculated one from the Materials Cloud three-dimensional crystals database, as copied in the data set Massive Atomic Diversity"}, "notes_on_the_results": {"notes": ["Band gap in LAK, by VASP, on the structure that r²SCAN+rVV10 gave: 1.37 eV, indirect, from X to L. The least direct gap is 1.75 eV, at L.", "Band gap in r²SCAN+rVV10 itself, by our DFT code in the ground state: 1.39 eV, indirect, from Γ to L."]}, "run_times": {"this_calculation": ["VASP, LAK ground state and band-edge search (9 atoms, 3×3×3 k-mesh): 3.1 min on 16 vCPUs (Intel Xeon)."]}}